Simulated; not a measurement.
{"material": "C2/m NbSb₂(10-1) on P6₃/mmc Ti₂AlC(0001)", "family": "joints between two conductors", "design": {"substrate": "Ti2AlC", "film": "NbSb2", "fit": 1}, "method": "One abrupt interface between two stoichiometric slabs in vacuum, at 0 K, with the film strained to the substrate. Indices are on the axes of each space group's standard setting. Each crystal was relaxed beforehand in r²SCAN+rVV10 in VASP. The learned potential PET-MAD ranked its faces and endings, and with D3 chose the arrangement, and but for magnetic metals and some other magnets set the film's thinning and inner displacements and each slab's far face, which DFT holds as they are. r²SCAN+rVV10 in our DFT code (PAW, 480 eV, dipole correction) relaxed up to 6 Å on each side of the interface, and the same atoms of each slab alone, for up to three pairs of endings. The values are those of the pair with the highest work of separation less the cost of its two cuts, which is the potential's less what the bare slabs gain in DFT.", "check_against_measurements": {"summary": "The works were compared with published values for 30 pairs. The 6 pairs of solid elements, whose values rest on estimated surface energies, were 0.27 J/m² off (root mean square), but the 24 of a metal on a carbide, nitride or boride, mostly measured as liquid drops and then raised by 28% (the median by which the solid metals' calculated surface energies exceed their liquids' measured surface tensions), were 1.3 J/m² too high on average, and their differences hardly beat predicting none (1.15 against 1.26 J/m²). The work functions of 41 faces, nearly all of elements, were 0.31 eV off, and 0.11 eV too low on average. Works between other compounds, and the distance, are unchecked. About a fifth of the library was added after this comparison: most of its magnets, ordered alloys and semimetals, every crystal of over 24 atoms, and those with Pr, Nd or a noble gas.", "properties": {"work of separation": {"bar": "missed, with an error in a change of 1.18 J/m², against a bar of 0.45 and 1.44 for predicting no change", "least_change_taken_as_resolved": "1.45 J/m²"}, "contact potential": {"bar": "missed, with an error in a change of 0.41 eV, against a bar of 0.30 and 0.82 for predicting no change", "least_change_taken_as_resolved": "0.45 eV"}}}, "warnings": ["Nothing tests how far the two crystals would react in time, or whether this interface could be grown. Other faces, endings or oxygen contents can give very different values."], "caution": "Some of these results are doubtful; see the notes after them.", "substrate": {"formula": "Ti2AlC", "space_group": "P6_3/mmc", "lattice_lengths_A": [3.052, 3.052, 13.682], "face": "(0001)", "cells_in_the_ending": 1, "outer_planes_before_relaxing": "Ti, C at 1.1 Å, Ti at 2.3 Å", "on_the_relaxed_bare_face": "each element's outermost atom lies at a depth of 0.0 Å for Ti, 1.1 Å for C and 4.6 Å for Al", "bare_work_function_eV": 4.82}, "film": {"formula": "NbSb2", "space_group": "C2/m", "lattice_lengths_A": [10.262, 3.658, 8.371], "face": "(10-1)", "cells_in_the_ending": 1, "outer_planes_before_relaxing": "Sb, Sb at 0.7 Å, Nb at 1.3 Å, Nb at 1.9 Å", "on_the_relaxed_bare_face": "each element's outermost atom lies at a depth of 0.0 Å for Sb and 1.4 Å for Nb", "note": "The lattice lengths are the unstrained crystal's, and the bare levels the strained film's.", "bare_work_function_eV": 4.87}, "fit": "3 cells of NbSb₂(10-1) on 12 of Ti₂AlC(0001), with [101] along [1-210], in 96.8 Å² and 150 atoms; the film is strained by −3.1% and −3.6% in the plane and +2.4% along its normal", "values": {"work_of_separation_J_per_m2": 2.82, "shortest_distance_across_A": 2.56, "contact_potential_eV": 0.05}, "standard_errors": {}, "definitions": {"work_of_separation_J_per_m2": "The energy to part the interface into two relaxed slabs, with the film still strained.", "shortest_distance_across_A": "The shortest distance between an atom of the substrate and one of the film.", "contact_potential_eV": "The film's work function less the substrate's, on the bare faces that join."}, "search": ["the learned potential PET-MAD, with D3's dispersion, relaxed 32 placings of 2 pairs of endings, and has a work of separation of 3.22 J/m² for this one", "Ti₂AlC ends, before relaxing and in one cell of its face, in Ti, C at 1.1 Å, Ti at 2.3 Å", "NbSb₂ ends, before relaxing and in one cell of its face, in Sb, Sb at 0.7 Å, Nb at 1.3 Å, Nb at 1.9 Å"], "other_endings": [], "bonding": "shortest distance across 2.56 Å (Sb–Ti, the film's atom first); contacts within 1.17 times their covalent radii and 0.7 Å of both atoms' shortest: Sb–Ti 18.6 per nm² at 2.56–3.30 Å, Nb–Ti 3.1 per nm² at 3.30–3.53 Å", "structure": {"cell_A": [[-4.578, -7.929, 0.0], [9.156, -5.286, 0.0], [0.0, 0.0, 38.4]], "symbols": "Al Ti C Ti Al Ti C Ti Al Ti C Ti Al Ti C Ti Al Ti C Ti Al Ti C Ti Al Ti C Ti Al Ti C Ti Al Ti C Ti Al Ti C Ti Al Ti C Ti Al Ti C Ti Al Ti C Ti Al Ti C Ti Al Ti C Ti Al Ti C Ti Al Ti C Ti Al Ti C Ti Al Ti C Ti Al Ti C Ti Al Ti C Ti Al Ti C Ti Al Ti C Ti Al Ti C Ti Sb Sb Nb Nb Sb Sb Sb Sb Nb Nb Sb Sb Sb Sb Nb Nb Sb Sb Sb Sb Nb Nb Sb Sb Sb Sb Nb Nb Sb Sb Sb Sb Nb Nb Sb Sb Sb Sb Nb Nb Sb Sb Sb Sb Nb Nb Sb Sb Sb Sb Nb Nb Sb Sb", "substrate_atoms": 96, "positions_from_the_learned_potential_A": [[-1.52, -6.17, 6.9], [0.0, -7.05, 9.14], [-1.52, -7.93, 10.3], [-1.52, -6.17, 11.45], [-0.0, -7.05, 13.7], [-1.51, -6.19, 15.93], [-1.55, -7.93, 17.14], [-0.04, -7.02, 18.24], [6.11, -8.81, 6.9], [-1.52, -4.41, 9.14], [-3.05, -5.29, 10.3], [6.1, -8.81, 11.45], [-1.53, -4.41, 13.7], [6.1, -8.81, 15.89], [-3.02, -5.3, 17.04], [-1.51, -4.32, 18.08], [3.06, -8.81, 6.9], [4.58, -9.69, 9.14], [3.05, -10.57, 10.3], [3.05, -8.81, 11.45], [4.58, -9.69, 13.7], [3.03, -8.82, 15.95], [3.03, -10.57, 17.12], [4.61, -9.73, 18.13], [1.53, -6.17, 6.9], [3.05, -7.05, 9.14], [1.53, -7.93, 10.3], [1.53, -6.17, 11.45], [3.05, -7.05, 13.7], [1.54, -6.18, 15.97], [1.52, -7.94, 17.14], [3.1, -7.08, 18.24], [0.01, -3.53, 6.9], [1.53, -4.41, 9.14], [0.0, -5.29, 10.3], [0.0, -3.52, 11.45], [1.53, -4.41, 13.7], [0.03, -3.53, 15.92], [0.03, -5.29, 17.1], [1.55, -4.43, 18.31], [7.64, -6.17, 6.9], [0.0, -1.76, 9.14], [-1.52, -2.64, 10.3], [7.63, -6.17, 11.45], [-0.0, -1.76, 13.7], [7.63, -6.15, 15.91], [7.6, -7.89, 17.0], [-0.06, -1.8, 18.17], [4.58, -6.17, 6.9], [6.11, -7.05, 9.14], [4.58, -7.93, 10.3], [4.58, -6.17, 11.45], [6.1, -7.05, 13.7], [4.58, -6.16, 15.96], [4.59, -7.95, 17.04], [6.1, -7.04, 18.25], [3.06, -3.53, 6.9], [4.58, -4.41, 9.14], [3.05, -5.29, 10.3], [3.05, -3.52, 11.45], [4.58, -4.41, 13.7], [3.06, -3.53, 15.99], [3.07, -5.3, 17.16], [4.62, -4.43, 18.29], [-3.05, -8.81, 6.9], [-1.52, -9.69, 9.14], [1.53, -2.64, 10.3], [-3.05, -8.81, 11.45], [-1.53, -9.69, 13.7], [1.53, -0.9, 15.95], [1.52, -2.67, 17.13], [3.0, -1.77, 18.27], [4.58, -11.46, 6.9], [-3.05, -7.05, 9.14], [0.0, -0.0, 10.3], [4.58, -11.45, 11.45], [-3.05, -7.05, 13.7], [4.58, -11.47, 15.93], [0.01, -0.02, 17.08], [-3.06, -7.06, 18.26], [1.53, -11.46, 6.9], [3.05, -12.33, 9.14], [6.11, -5.29, 10.3], [1.53, -11.45, 11.45], [3.05, -12.33, 13.7], [6.08, -3.51, 15.96], [6.11, -5.28, 17.08], [7.65, -4.42, 18.17], [0.01, -8.81, 6.9], [1.53, -9.69, 9.14], [4.58, -2.64, 10.3], [0.0, -8.81, 11.45], [1.53, -9.69, 13.7], [-0.01, -8.82, 16.0], [4.57, -2.65, 17.16], [1.52, -9.69, 18.28], [-2.49, -6.57, 31.5], [0.19, -1.92, 31.05], [4.22, -12.55, 29.98], [-0.42, -6.5, 29.44], [-0.83, -3.69, 29.08], [-2.81, -7.11, 28.07], [8.1, -5.84, 27.47], [6.2, -9.15, 26.77], [-0.41, -2.97, 26.13], [-3.51, -8.32, 25.52], [5.14, -10.91, 24.96], [7.84, -6.34, 24.1], [-1.12, -4.18, 23.57], [-3.03, -7.52, 22.8], [5.59, -10.08, 22.32], [0.81, -3.92, 21.46], [0.77, -1.12, 20.6], [-1.74, -5.44, 20.38], [0.56, -8.33, 31.5], [3.24, -3.68, 31.05], [-1.88, -9.03, 29.98], [2.64, -8.26, 29.44], [2.23, -5.45, 29.08], [0.24, -8.88, 28.07], [2.0, -2.32, 27.47], [0.09, -5.63, 26.77], [2.64, -4.73, 26.13], [-0.45, -10.1, 25.49], [-0.92, -7.43, 24.99], [1.7, -2.8, 24.12], [1.98, -5.85, 23.56], [0.01, -9.36, 22.66], [-0.39, -6.63, 22.38], [4.05, -5.8, 21.51], [3.45, -3.22, 20.6], [1.54, -6.48, 20.4], [3.62, -10.09, 31.5], [6.3, -5.44, 31.05], [1.17, -10.79, 29.98], [5.69, -10.02, 29.44], [5.28, -7.21, 29.08], [3.3, -10.64, 28.07], [5.05, -4.08, 27.47], [3.14, -7.39, 26.77], [5.69, -6.5, 26.13], [2.6, -11.85, 25.49], [2.12, -9.16, 24.92], [4.78, -4.57, 24.11], [5.06, -7.63, 23.53], [3.01, -11.08, 22.65], [2.6, -8.29, 22.3], [7.31, -7.67, 21.39], [6.54, -4.99, 20.58], [4.67, -8.3, 20.38]], "relaxed_positions_A": [[-1.52, -6.17, 6.9], [0.0, -7.05, 9.14], [-1.52, -7.93, 10.3], [-1.52, -6.17, 11.45], [0.0, -7.05, 13.7], [-1.52, -6.18, 15.95], [-1.55, -7.93, 17.15], [-0.04, -7.02, 18.24], [6.11, -8.81, 6.9], [-1.52, -4.41, 9.14], [-3.05, -5.29, 10.3], [6.1, -8.81, 11.45], [-1.53, -4.41, 13.7], [6.09, -8.81, 15.91], [-3.04, -5.29, 17.07], [-1.51, -4.32, 18.1], [3.06, -8.81, 6.9], [4.58, -9.69, 9.14], [3.05, -10.57, 10.3], [3.05, -8.81, 11.45], [4.58, -9.69, 13.7], [3.03, -8.82, 15.96], [3.03, -10.57, 17.14], [4.59, -9.73, 18.16], [1.53, -6.17, 6.9], [3.05, -7.05, 9.14], [1.53, -7.93, 10.3], [1.53, -6.17, 11.45], [3.05, -7.05, 13.7], [1.54, -6.18, 15.98], [1.52, -7.94, 17.15], [3.1, -7.09, 18.24], [0.01, -3.53, 6.9], [1.53, -4.41, 9.14], [0.0, -5.29, 10.3], [0.0, -3.52, 11.45], [1.53, -4.41, 13.7], [0.03, -3.53, 15.93], [0.02, -5.29, 17.12], [1.56, -4.42, 18.31], [7.64, -6.17, 6.9], [0.0, -1.76, 9.14], [-1.52, -2.64, 10.3], [7.63, -6.17, 11.45], [0.0, -1.76, 13.7], [7.62, -6.15, 15.92], [7.6, -7.89, 17.02], [-0.06, -1.81, 18.17], [4.58, -6.17, 6.9], [6.11, -7.05, 9.14], [4.58, -7.93, 10.3], [4.58, -6.17, 11.45], [6.1, -7.05, 13.7], [4.58, -6.16, 15.97], [4.59, -7.95, 17.05], [6.09, -7.04, 18.25], [3.06, -3.53, 6.9], [4.58, -4.41, 9.14], [3.05, -5.29, 10.3], [3.05, -3.52, 11.45], [4.58, -4.41, 13.7], [3.06, -3.54, 15.99], [3.07, -5.3, 17.16], [4.61, -4.42, 18.3], [-3.05, -8.81, 6.9], [-1.52, -9.69, 9.14], [1.53, -2.64, 10.3], [-3.05, -8.81, 11.45], [-1.53, -9.69, 13.7], [1.53, -0.89, 15.95], [1.53, -2.66, 17.13], [3.0, -1.76, 18.26], [4.58, -11.46, 6.9], [-3.05, -7.05, 9.14], [0.0, -0.0, 10.3], [4.58, -11.45, 11.45], [-3.05, -7.05, 13.7], [4.57, -11.47, 15.94], [0.01, -0.02, 17.09], [-3.07, -7.05, 18.26], [1.53, -11.46, 6.9], [3.05, -12.33, 9.14], [6.11, -5.29, 10.3], [1.53, -11.45, 11.45], [3.05, -12.33, 13.7], [6.09, -3.51, 15.98], [6.11, -5.28, 17.1], [7.67, -4.43, 18.19], [0.01, -8.81, 6.9], [1.53, -9.69, 9.14], [4.58, -2.64, 10.3], [0.0, -8.81, 11.45], [1.53, -9.69, 13.7], [-0.01, -8.82, 15.99], [4.58, -2.64, 17.17], [1.52, -9.69, 18.3], [-2.49, -6.54, 31.58], [0.19, -1.89, 31.13], [4.22, -12.52, 30.06], [-0.41, -6.47, 29.52], [-0.82, -3.66, 29.16], [-2.81, -7.08, 28.16], [8.1, -5.81, 27.55], [6.2, -9.12, 26.85], [-0.41, -2.94, 26.21], [-3.5, -8.29, 25.58], [5.14, -10.89, 25.0], [7.83, -6.31, 24.17], [-1.12, -4.15, 23.62], [-3.04, -7.51, 22.83], [5.6, -10.07, 22.36], [0.8, -3.93, 21.48], [0.77, -1.13, 20.6], [-1.72, -5.4, 20.42], [0.57, -8.3, 31.58], [3.25, -3.65, 31.13], [-1.88, -9.0, 30.06], [2.64, -8.23, 29.52], [2.23, -5.42, 29.16], [0.25, -8.85, 28.16], [2.0, -2.29, 27.55], [0.09, -5.6, 26.85], [2.65, -4.7, 26.21], [-0.44, -10.07, 25.56], [-0.92, -7.41, 25.04], [1.7, -2.79, 24.18], [1.98, -5.84, 23.61], [-0.01, -9.34, 22.69], [-0.4, -6.58, 22.43], [4.04, -5.77, 21.51], [3.42, -3.2, 20.57], [1.52, -6.47, 20.41], [3.62, -10.06, 31.58], [6.3, -5.41, 31.13], [1.17, -10.76, 30.06], [5.69, -9.99, 29.52], [5.28, -7.18, 29.16], [3.3, -10.61, 28.16], [5.05, -4.05, 27.55], [3.15, -7.36, 26.85], [5.7, -6.47, 26.21], [2.59, -11.82, 25.56], [2.12, -9.14, 24.96], [4.76, -4.55, 24.19], [5.05, -7.62, 23.57], [2.99, -11.07, 22.7], [2.6, -8.29, 22.31], [7.28, -7.6, 21.45], [6.52, -4.96, 20.59], [4.71, -8.26, 20.4]], "largest_force_eV_per_A": 0.03}, "notes_on_the_results": {"warnings": ["NbSb₂ has few states at its Fermi level, which its faces, strain or doping can therefore move, and it's calculated without spin–orbit coupling."]}, "run_times": ["structure search with the learned potential PET-MAD and D3 (150 atoms): 151 s on 16 vCPUs (AMD EPYC).", "r²SCAN+rVV10 relaxation of a slab in our DFT code, 3 runs (54 to 150 atoms): 73 to 464 s each on 16 vCPUs (AMD EPYC, Intel Xeon).", "r²SCAN+rVV10 single point of a slab in our DFT code (150 atoms): 362 s on 60 vCPUs (Intel Xeon).", "r²SCAN+rVV10 single point of a slab in our DFT code, 2 runs (54 to 96 atoms): 104 to 279 s each on 16 vCPUs (Intel Xeon)."]}